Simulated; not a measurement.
{"material": "amorphous SiO₂/largely crystalline HfO₂ with an oxide layer of 50% Al and 50% Ho, at 10.9×10¹⁴ cations/cm²", "family": "thinner and thicker dipole layers between amorphous silica and largely crystalline hafnia", "design": {"dopant": "Al", "codopant": "Ho", "share": 50, "cations": 12}, "added_cations_1e14_per_cm2": {"Al": 5.44, "Ho": 5.44}, "method": "Learned potentials made this structure. NEP89 quenched the two films, and PET-MAD relaxed them, and then, with every mass set to 25 u, melted the middle of the stack at 5000 K, held it at 3200 K for 4.5 ps, cooled it to 1400 K in 9 ps and then to 100 K, and relaxed it. r²SCAN in our DFT code at 500 eV (PAW, Γ point, dipole correction) then relaxed it for up to 12 steps, towards 0.12 eV/Å. Atoms tagged 0 stayed where the potentials put them, and those tagged 2 moved as one body. The undoped stacks' and crystalline oxides' values were calculated beforehand in our DFT code, with the same PAW files. A threshold shift is the vacuum step of a blank, which is the same stack with a layer of HfO₂, less this stack's. The learned potential is poor for open 4f shells, so it melted Y in place of Ho, and only the DFT relaxation tells the two apart. There Ho is trivalent, with its 4f electrons held in the core, so their levels are left out of the gap. The blank's layer has as many cations as this one. What HSE06 adds to the blank is taken from a blank with eight. No cell was tested for whether bonds still join the silica to the hafnia.", "check_against_measurements": "At this dose the method failed its check. With La, Al and Y, mean shifts from the blank were 0.37 V off, where predicting no shift gives 0.29, though the three came out in the measured order. From the stack with no layer, which wasn't the check's zero, they were 0.20 V off. The measured values were interpolated or scaled from other doses, and the other elements and quantities are unchecked at this one. Measured with Al alone, in other stacks: +40 mV for each 10¹⁴/cm² (Suarez-Segovia et al., IEEE Electron Device Letters), and +0.12 V for 0.56 nm of its oxide (Zheng et al., IEEE Transactions on Electron Devices, 2022). No measured shift was compared for Ho.", "limits": "There is no silicon channel, gate metal or fixed charge, and the layer was put at the interface by hand. The potentials have no explicit long-range electrostatics. PET-MAD's energies favour large dipoles more than r²SCAN's do, so it probably exaggerates differences between layers. The slab's free faces can set its gap. The melt's height is fixed by an assumed volume for each oxide, which the added thickness mostly repeats.", "note": "This is one small glass. Its step scatters from glass to glass by 0.6 to 1.2 V, depending on the layer, so only the mean of many is a prediction. A state's shares are as our DFT code divides it among the atoms, and another division would give other shares.", "caution": "Some of these results are doubtful; see the notes after them.", "zero_of_the_shifts": "The blank only adds HfO₂ to HfO₂, which should shift nothing, yet its vacuum step lies 0.41 ± 0.05 V from that of the stack with no layer, for an unknown cause. So the zero of these shifts is unsure by about that much, and those from the blank were mostly more negative than the measured ones. This layer's mean shift is negative from the blank and positive from the stack with no layer, so the calculation doesn't show which way it moves a threshold.", "threshold_shift_of_all_cells_V": {"mean": -0.282, "standard_error": 0.087, "cells": 128, "mean_from_the_stack_with_no_layer": 0.128}, "r2SCAN": {"vacuum_step_hafnia_less_silica_eV": -1.165, "slab_gap_eV": 4.113, "highest_filled_state_shares": {"Si": 0.0, "O": 0.95, "Hf": 0.05, "Al": 0.0, "Ho": 0.0}, "lowest_empty_state_shares": {"Si": 0.0, "O": 0.51, "Hf": 0.4, "Al": 0.01, "Ho": 0.07}, "threshold_shift_V": -1.062, "largest_force_left_eV_per_angstrom": 0.038, "dopants": {"Al": {"effective_coordination_number": 4.29, "oxygen_bond_angstrom": 1.8, "share_of_its_oxygens_on_Si": 0.27, "share_of_its_oxygens_on_Hf": 0.5}, "Ho": {"effective_coordination_number": 5.13, "oxygen_bond_angstrom": 2.224, "share_of_its_oxygens_on_Si": 0.29, "share_of_its_oxygens_on_Hf": 0.54}}, "Si_O_Si_bridges": 43, "oxygens_on_one_Si": 10, "O_O_bonds": 0}, "structure_from_the_learned_potentials": {"cell_angstrom": [10.5, 10.5, 30.0], "elements": "Si O O O O O O Si O Si O O Si O Si Si O O O O O O O Si O Si Si Si O Si O O Si O Si O O O Si Si O O O O O O Si Si O O O O O O Si Si O O O O O Si Si O O O O Si O Si O Si O Hf Hf O Hf Hf Hf O O Hf Hf O O Hf Hf O Hf O O O O O O O Hf O Hf Hf O O O Hf O O O O O O Hf O O Hf O O O Hf O O O Hf O O O Hf O Hf O O O O O O O Hf Hf O Hf Hf O O O O O O O O Al O O O Ho O Ho Ho Al O Al O Ho O O O Ho O O O Al O Al Ho Al O", "tags": "000101010101000101100110101010011100000101101001111000110010110010111110122221212221221211212122211112212211221111111222222112211121212112212111111111111111111111111111111111", "positions_angstrom": [[4.192, 7.309, 6.232], [10.113, 2.678, 6.908], [5.676, 0.878, 5.11], [4.284, 3.985, 11.928], [7.445, 2.252, 6.616], [9.127, 6.304, 18.874], [2.158, 2.069, 6.387], [6.146, 9.335, 11.028], [2.629, 6.923, 6.004], [0.037, 1.521, 14.824], [1.363, 6.406, 8.333], [2.561, 5.355, 10.51], [7.486, 5.762, 8.566], [6.693, 7.176, 8.453], [5.198, 10.013, 5.929], [8.33, 0.316, 9.751], [8.448, 8.192, 6.366], [7.756, 5.579, 10.166], [8.813, 6.793, 12.426], [10.499, 6.681, 5.965], [5.989, 3.708, 5.242], [4.034, 3.424, 9.465], [1.652, 7.808, 10.531], [3.377, 1.341, 7.182], [3.05, 8.238, 12.775], [1.363, 6.176, 6.705], [9.918, 10.431, 12.373], [5.959, 2.256, 5.992], [5.521, 9.693, 12.466], [1.162, 3.162, 7.068], [6.44, 9.789, 6.95], [6.042, 1.335, 14.065], [1.412, 6.315, 9.93], [9.496, 0.32, 10.858], [8.837, 1.728, 7.213], [5.156, 6.067, 5.873], [8.263, 9.516, 8.769], [6.666, 4.734, 7.612], [5.213, 7.354, 9.07], [10.256, 5.944, 12.256], [4.788, 8.552, 5.326], [3.89, 1.252, 12.67], [4.943, 5.943, 9.879], [4.737, 2.256, 7.092], [6.877, 0.195, 10.495], [1.644, 3.34, 8.624], [6.424, 5.077, 6.018], [4.955, 0.346, 13.474], [0.804, 9.589, 12.287], [2.668, 3.275, 13.823], [10.049, 4.681, 13.16], [8.926, 6.031, 7.883], [8.643, 1.626, 8.82], [3.774, 10.405, 6.598], [3.254, 2.742, 12.444], [7.437, 6.54, 11.451], [4.245, 7.67, 7.83], [7.83, 5.786, 5.518], [5.058, 8.676, 10.009], [1.404, 4.589, 6.382], [0.776, 7.033, 12.925], [1.616, 8.221, 12.098], [8.938, 6.659, 6.372], [8.978, 0.225, 6.6], [10.273, 1.269, 13.242], [2.813, 1.052, 8.68], [0.06, 5.763, 10.681], [2.679, 2.484, 9.538], [2.295, 2.419, 11.112], [4.041, 4.711, 10.465], [7.194, 8.098, 11.142], [8.029, 9.513, 7.158], [7.656, 4.184, 14.849], [9.55, 1.445, 24.463], [4.302, 9.279, 23.362], [0.803, 7.84, 24.887], [6.051, 1.444, 24.464], [1.016, 3.005, 19.148], [9.55, 6.695, 24.462], [5.98, 9.685, 19.003], [2.552, 8.162, 23.07], [7.8, 9.282, 23.365], [2.551, 6.691, 24.459], [4.33, 4.852, 21.34], [0.798, 5.399, 24.829], [0.801, 4.028, 23.361], [9.49, 5.309, 20.671], [7.796, 5.401, 24.836], [4.419, 3.001, 18.299], [4.519, 9.479, 21.181], [7.802, 2.594, 24.889], [0.544, 9.383, 21.185], [6.051, 2.914, 23.074], [1.458, 1.093, 15.424], [7.802, 7.843, 24.89], [4.3, 7.84, 24.888], [7.799, 4.031, 23.364], [0.846, 4.508, 17.79], [7.736, 7.937, 19.444], [6.183, 0.23, 20.839], [7.758, 9.37, 21.061], [2.551, 2.912, 23.069], [4.299, 2.59, 24.888], [4.258, 8.532, 19.41], [7.796, 0.152, 24.838], [9.539, 0.192, 22.878], [7.868, 1.504, 21.098], [2.361, 2.252, 17.689], [0.803, 2.59, 24.887], [2.546, 0.187, 22.877], [2.491, 5.352, 20.736], [5.793, 7.151, 19.678], [3.006, 6.806, 19.307], [3.145, 6.551, 16.93], [4.58, 1.077, 17.402], [2.441, 9.457, 18.881], [0.832, 7.278, 17.538], [0.801, 9.278, 23.361], [9.55, 8.166, 23.074], [6.046, 0.191, 22.878], [0.798, 0.149, 24.831], [4.301, 4.029, 23.361], [2.547, 5.437, 22.876], [2.926, 3.714, 19.611], [4.266, 8.275, 17.372], [6.051, 6.692, 24.463], [6.045, 5.44, 22.876], [6.15, 5.48, 20.778], [5.551, 1.737, 19.7], [0.728, 6.583, 20.621], [4.301, 0.149, 24.833], [0.272, 1.254, 19.616], [6.052, 8.165, 23.074], [6.95, 10.475, 16.437], [9.538, 5.441, 22.877], [7.57, 2.783, 19.481], [9.463, 0.193, 20.609], [9.55, 2.916, 23.074], [2.551, 1.442, 24.461], [0.938, 8.28, 19.556], [4.3, 5.398, 24.832], [9.818, 8.372, 15.221], [7.735, 4.157, 21.197], [0.819, 4.101, 21.084], [5.988, 4.223, 19.232], [7.93, 6.642, 20.99], [8.068, 0.794, 18.734], [1.886, 5.89, 15.546], [8.657, 8.098, 13.903], [10.344, 3.113, 15.238], [9.399, 3.661, 19.322], [9.285, 0.883, 15.625], [7.384, 2.025, 15.477], [3.906, 4.632, 17.006], [9.0, 9.721, 16.99], [6.022, 5.586, 14.306], [0.675, 7.282, 15.624], [4.424, 6.997, 15.17], [6.292, 0.711, 17.948], [6.629, 2.524, 17.497], [2.001, 3.631, 15.834], [8.729, 9.595, 13.052], [4.324, 9.873, 14.723], [6.326, 5.843, 12.322], [6.018, 8.564, 16.07], [9.808, 5.836, 15.864], [9.6, 9.09, 19.092], [7.158, 7.455, 14.552], [10.218, 5.829, 17.583], [7.626, 8.068, 17.445], [3.42, 8.328, 14.435], [2.774, 0.051, 16.845], [9.382, 4.526, 14.761], [2.131, 8.442, 15.627]]}, "structure_after_r2SCAN": {"cell_angstrom": [10.5, 10.5, 30.0], "elements": "Si O O O O O O Si O Si O O Si O Si Si O O O O O O O Si O Si Si Si O Si O O Si O Si O O O Si Si O O O O O O Si Si O O O O O O Si Si O O O O O Si Si O O O O Si O Si O Si O Hf Hf O Hf Hf Hf O O Hf Hf O O Hf Hf O Hf O O O O O O O Hf O Hf Hf O O O Hf O O O O O O Hf O O Hf O O O Hf O O O Hf O O O Hf O Hf O O O O O O O Hf Hf O Hf Hf O O O O O O O O Al O O O Ho O Ho Ho Al O Al O Ho O O O Ho O O O Al O Al Ho Al O", "tags": "000101010101000101100110101010011100000101101001111000110010110010111110122221212221221211212122211112212211221111111222222112211121212112212111111111111111111111111111111111", "positions_angstrom": [[4.192, 7.309, 6.232], [10.113, 2.678, 6.908], [5.676, 0.878, 5.11], [4.34, 3.915, 11.876], [7.445, 2.252, 6.616], [9.262, 6.065, 18.737], [2.158, 2.069, 6.387], [6.203, 9.294, 11.03], [2.629, 6.923, 6.004], [0.162, 1.389, 14.785], [1.363, 6.406, 8.333], [2.586, 5.329, 10.514], [7.486, 5.762, 8.566], [6.693, 7.176, 8.453], [5.198, 10.013, 5.929], [8.351, 0.31, 9.751], [8.448, 8.192, 6.366], [7.766, 5.532, 10.149], [8.854, 6.692, 12.398], [10.499, 6.681, 5.965], [5.989, 3.708, 5.242], [4.037, 3.421, 9.422], [1.688, 7.784, 10.503], [3.377, 1.341, 7.182], [3.115, 8.16, 12.716], [1.363, 6.176, 6.705], [9.977, 10.363, 12.332], [5.959, 2.256, 5.992], [5.618, 9.616, 12.492], [1.162, 3.162, 7.068], [6.44, 9.789, 6.95], [6.061, 1.289, 14.076], [1.446, 6.292, 9.917], [9.541, 0.281, 10.831], [8.837, 1.728, 7.213], [5.156, 6.067, 5.873], [8.263, 9.516, 8.769], [6.666, 4.734, 7.612], [5.213, 7.354, 9.07], [10.308, 5.881, 12.207], [4.788, 8.552, 5.326], [3.972, 1.162, 12.6], [4.951, 5.939, 9.871], [4.737, 2.256, 7.092], [6.914, 0.174, 10.52], [1.644, 3.34, 8.624], [6.424, 5.077, 6.018], [5.009, 0.272, 13.467], [0.887, 9.565, 12.257], [2.751, 3.166, 13.772], [10.16, 4.589, 13.077], [8.926, 6.031, 7.883], [8.643, 1.626, 8.82], [3.774, 10.405, 6.598], [3.334, 2.657, 12.393], [7.467, 6.489, 11.434], [4.245, 7.67, 7.83], [7.83, 5.786, 5.518], [5.09, 8.673, 10.016], [1.404, 4.589, 6.382], [0.8, 6.999, 12.886], [1.671, 8.183, 12.07], [8.938, 6.659, 6.372], [8.978, 0.225, 6.6], [10.287, 1.198, 13.215], [2.813, 1.052, 8.68], [0.088, 5.733, 10.633], [2.689, 2.48, 9.522], [2.334, 2.372, 11.094], [4.068, 4.686, 10.447], [7.243, 8.046, 11.119], [8.029, 9.513, 7.158], [7.799, 4.03, 14.767], [9.7, 1.139, 24.305], [4.452, 8.972, 23.204], [0.954, 7.533, 24.729], [6.201, 1.137, 24.306], [1.152, 2.746, 19.006], [9.7, 6.388, 24.304], [6.064, 9.494, 18.835], [2.702, 7.856, 22.912], [7.95, 8.975, 23.208], [2.702, 6.385, 24.301], [4.478, 4.603, 21.175], [0.948, 5.093, 24.671], [0.951, 3.722, 23.203], [9.645, 5.046, 20.526], [7.946, 5.095, 24.678], [4.572, 2.796, 18.179], [4.672, 9.218, 21.042], [7.952, 2.287, 24.732], [0.697, 9.115, 21.043], [6.202, 2.608, 22.916], [1.595, 0.92, 15.303], [7.952, 7.537, 24.732], [4.45, 7.534, 24.73], [7.95, 3.725, 23.206], [1.022, 4.326, 17.713], [7.901, 7.665, 19.321], [6.332, -0.01, 20.683], [7.894, 9.103, 20.904], [2.701, 2.605, 22.911], [4.449, 2.284, 24.73], [4.397, 8.307, 19.275], [7.946, -0.154, 24.68], [9.689, -0.114, 22.721], [8.022, 1.242, 20.967], [2.472, 2.034, 17.539], [0.954, 2.284, 24.729], [2.697, -0.119, 22.719], [2.636, 5.082, 20.587], [5.944, 6.925, 19.558], [3.139, 6.586, 19.192], [3.255, 6.369, 16.813], [4.713, 0.896, 17.281], [2.574, 9.233, 18.727], [0.979, 7.07, 17.428], [0.952, 8.972, 23.204], [9.7, 7.86, 22.916], [6.196, -0.115, 22.72], [0.948, -0.157, 24.673], [4.451, 3.723, 23.203], [2.698, 5.131, 22.719], [3.072, 3.43, 19.494], [4.396, 8.062, 17.247], [6.201, 6.385, 24.305], [6.195, 5.134, 22.718], [6.295, 5.234, 20.631], [5.704, 1.53, 19.574], [0.865, 6.312, 20.474], [4.452, -0.158, 24.676], [0.396, 1.002, 19.49], [6.202, 7.858, 22.917], [7.095, 10.293, 16.283], [9.689, 5.135, 22.719], [7.724, 2.537, 19.351], [9.614, -0.08, 20.487], [9.701, 2.61, 22.916], [2.701, 1.136, 24.303], [1.1, 8.028, 19.414], [4.451, 5.092, 24.674], [9.941, 8.242, 15.17], [7.876, 3.888, 21.038], [0.963, 3.823, 20.932], [6.144, 4.001, 19.075], [8.089, 6.371, 20.868], [8.175, 0.533, 18.61], [2.008, 5.714, 15.43], [8.773, 7.988, 13.862], [10.498, 2.988, 15.176], [9.546, 3.41, 19.15], [9.443, 0.758, 15.635], [7.545, 1.876, 15.377], [4.027, 4.442, 16.896], [9.098, 9.547, 16.914], [6.188, 5.47, 14.282], [0.795, 7.124, 15.52], [4.558, 6.843, 15.049], [6.421, 0.512, 17.802], [6.797, 2.311, 17.36], [2.144, 3.471, 15.772], [8.82, 9.482, 13.009], [4.384, 9.769, 14.695], [6.353, 5.788, 12.298], [6.137, 8.407, 16.007], [9.948, 5.688, 15.762], [9.751, 8.846, 18.957], [7.288, 7.321, 14.51], [10.379, 5.622, 17.467], [7.734, 7.881, 17.336], [3.548, 8.184, 14.361], [2.912, -0.122, 16.72], [9.519, 4.377, 14.674], [2.261, 8.26, 15.551]]}, "notes_on_the_results": {"known_limit": "Where our DFT code holds a lanthanide's 4f shell in the core, it uses pslibrary's PAW files with an added f projector. That projector was set by agreement with VASP, so a repeat in VASP isn't wholly independent. "}, "run_times": ["melt and quench of 2 cells with the learned potential PET-MAD, 64 runs (174 atoms): 2,247 to 5,195 s each on 4 vCPUs (AMD EPYC, Intel Xeon).", "r²SCAN relaxation in our DFT code, 128 runs (174 atoms): 154 to 872 s each on 16 vCPUs (AMD EPYC, Intel Xeon).", "HSE06 single point in our DFT code, 4 runs (174 atoms): 819 to 1,365 s each on 16 vCPUs (AMD EPYC, Intel Xeon)."]}